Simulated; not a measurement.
{"series": "Ions by the loss of NH2 from ZrFₙ(NH2), in the gas", "what_changes": "the number of F ligands, n", "about": "These values are gathered from the members' own records, and the series may have further members that aren't given here. A pair of members is compared in the methods that have both. The methods disagree on it if two put it in opposite orders, each by more than any stated margin, and it's otherwise too close to tell if one is within that margin. Signs are counted likewise. A percentage is null where the mean size is within the margin. Agreement between methods doesn't show that they're right.", "quantities": [{"quantity": "the threshold at 0 K of dissociative attachment, with the electron on what is lost, in eV", "methods_and_checks": ["A threshold is the least energy that an electron has to bring for the parts at rest, with no barrier or resonance calculated, and a negative one means that the step gives out energy. Single points in PySCF, in a triple-zeta basis with diffuse functions (quadruple zeta for CCSD(T)), on ωB97X-D3(BJ) structures, with a shared spin–orbit shift and, unless the value is vertical, zero-point energy. A member may never have been made. Each ion has the lowest form that any start reached. Other isomers weren't searched for, and may lie lower. Thresholds of attachment aren't checked against measurements."], "members": [{"member": "e⁻ + Zr(NH2) → Zr + NH2⁻", "note": "The methods disagree on the spin of Zr(NH2): the quartet is lower in PBE0-D3(BJ) and r²SCAN-D4, by up to 0.06 eV. The relaxed Zr(NH2) is taken as the doublet in every method. In the reference determinant of B2GP-PLYP-D3(BJ), Zr(NH2) is a mixture of spins (⟨S²⟩ is 0.93, against 0.75 for a pure doublet), which makes B2GP-PLYP-D3(BJ) less sure. Its own record has more doubts.", "ωB97M-V": 3.29, "PBE0-D3(BJ)": 3.47, "r²SCAN-D4": 3.41, "B2GP-PLYP-D3(BJ)": 3.28, "CCSD(T)": 3.31}, {"member": "e⁻ + ZrF(NH2) → ZrF + NH2⁻", "note": "The methods disagree on the spin of ZrF: the quartet is lower in PBE0-D3(BJ) and r²SCAN-D4, by up to 0.18 eV. The relaxed ZrF is taken as the doublet in every method. The singlet of ZrF(NH2) lies too close to its triplet to be sure of its spin. Its own record has more doubts.", "ωB97M-V": 3.52, "PBE0-D3(BJ)": 3.91, "r²SCAN-D4": 3.78, "B2GP-PLYP-D3(BJ)": 3.65, "CCSD(T)": 3.42}, {"member": "e⁻ + ZrF2(NH2) → ZrF2 + NH2⁻", "note": "The singlet of ZrF2 lies too close to its triplet to be sure of its spin.", "ωB97M-V": 3.95, "PBE0-D3(BJ)": 3.97, "r²SCAN-D4": 3.93, "B2GP-PLYP-D3(BJ)": 3.98, "CCSD(T)": 3.93}, {"member": "e⁻ + ZrF3(NH2) → ZrF3 + NH2⁻", "ωB97M-V": 3.69, "PBE0-D3(BJ)": 3.71, "r²SCAN-D4": 3.66, "B2GP-PLYP-D3(BJ)": 3.71, "CCSD(T)": 3.65}], "agreement": {"margin": 0.05, "all methods": {"on_each_member's_sign": {"agree": 4, "disagree": 0}, "on_each_pair's_order": {"agree": 5, "disagree": 1}}, "PBE0-D3(BJ) against ωB97M-V": {"on_each_member's_sign": {"agree": 4, "disagree": 0}, "on_each_pair's_order": {"agree": 5, "disagree": 1}, "mean_difference": 0.153, "mean_absolute_difference_as_percent_of_the_mean_size": 4.2, "mean_absolute_difference_in_changes_between_members_as_percent_of_their_mean_size": 59.1}, "r²SCAN-D4 against ωB97M-V": {"on_each_member's_sign": {"agree": 4, "disagree": 0}, "on_each_pair's_order": {"agree": 5, "disagree": 1}, "mean_difference": 0.0825, "mean_absolute_difference_as_percent_of_the_mean_size": 3.0, "mean_absolute_difference_in_changes_between_members_as_percent_of_their_mean_size": 47.0}, "B2GP-PLYP-D3(BJ) against ωB97M-V": {"on_each_member's_sign": {"agree": 4, "disagree": 0}, "on_each_pair's_order": {"agree": 6, "disagree": 0}, "mean_difference": 0.0425, "mean_absolute_difference_as_percent_of_the_mean_size": 1.3, "mean_absolute_difference_in_changes_between_members_as_percent_of_their_mean_size": 20.0}, "CCSD(T) against ωB97M-V": {"on_each_member's_sign": {"agree": 4, "disagree": 0}, "on_each_pair's_order": {"agree": 6, "disagree": 0}, "mean_difference": -0.035, "mean_absolute_difference_as_percent_of_the_mean_size": 1.2, "mean_absolute_difference_in_changes_between_members_as_percent_of_their_mean_size": 17.7}}}, {"quantity": "the threshold at 0 K of dissociative ionisation, in eV", "methods_and_checks": ["A threshold is the least energy that an electron has to bring for the parts at rest, with no barrier or resonance calculated, and a negative one means that the step gives out energy. Single points in PySCF, in a triple-zeta basis with diffuse functions (quadruple zeta for CCSD(T)), on ωB97X-D3(BJ) structures, with a shared spin–orbit shift and, unless the value is vertical, zero-point energy. A member may never have been made. Each ion has the lowest form that any start reached. Other isomers weren't searched for, and may lie lower. The check that follows covers only the members that are marked as within it. On 16 measured thresholds of dissociative ionisation (of halomethanes, three hydrides and three carbonyls), ωB97M-V is off by a mean of 0.25 eV (2.1%), which passes the limit of 3% that was set beforehand, as do its trends."], "members": [{"member": "e⁻ + Zr(NH2) → Zr⁺ + NH2 + 2 e⁻", "note": "The methods disagree on the spin of Zr(NH2): the quartet is lower in PBE0-D3(BJ) and r²SCAN-D4, by up to 0.06 eV. The relaxed Zr(NH2) is taken as the doublet in every method. In the reference determinant of B2GP-PLYP-D3(BJ), Zr(NH2) is a mixture of spins (⟨S²⟩ is 0.93, against 0.75 for a pure doublet), which makes B2GP-PLYP-D3(BJ) less sure. Its own record has more doubts.", "ωB97M-V": 10.52, "PBE0-D3(BJ)": 10.33, "r²SCAN-D4": 10.31, "B2GP-PLYP-D3(BJ)": 10.45, "CCSD(T)": 10.66}, {"member": "e⁻ + ZrF(NH2) → ZrF⁺ + NH2 + 2 e⁻", "note": "The singlet of ZrF(NH2) lies too close to its triplet to be sure of its spin.", "ωB97M-V": 10.96, "PBE0-D3(BJ)": 11.01, "r²SCAN-D4": 10.96, "B2GP-PLYP-D3(BJ)": 11.0, "CCSD(T)": 11.04}, {"member": "e⁻ + ZrF3(NH2) → ZrF3⁺ + NH2 + 2 e⁻", "ωB97M-V": 12.24, "PBE0-D3(BJ)": 12.17, "r²SCAN-D4": 12.05, "B2GP-PLYP-D3(BJ)": 12.3, "CCSD(T)": 12.31}], "agreement": {"margin": 0.05, "all methods": {"on_each_member's_sign": {"agree": 3, "disagree": 0}, "on_each_pair's_order": {"agree": 3, "disagree": 0}}, "PBE0-D3(BJ) against ωB97M-V": {"on_each_member's_sign": {"agree": 3, "disagree": 0}, "on_each_pair's_order": {"agree": 3, "disagree": 0}, "mean_difference": -0.07, "mean_absolute_difference_as_percent_of_the_mean_size": 0.9, "mean_absolute_difference_in_changes_between_members_as_percent_of_their_mean_size": 14.0}, "r²SCAN-D4 against ωB97M-V": {"on_each_member's_sign": {"agree": 3, "disagree": 0}, "on_each_pair's_order": {"agree": 3, "disagree": 0}, "mean_difference": -0.133, "mean_absolute_difference_as_percent_of_the_mean_size": 1.2, "mean_absolute_difference_in_changes_between_members_as_percent_of_their_mean_size": 12.2}, "B2GP-PLYP-D3(BJ) against ωB97M-V": {"on_each_member's_sign": {"agree": 3, "disagree": 0}, "on_each_pair's_order": {"agree": 3, "disagree": 0}, "mean_difference": 0.01, "mean_absolute_difference_as_percent_of_the_mean_size": 0.5, "mean_absolute_difference_in_changes_between_members_as_percent_of_their_mean_size": 7.6}, "CCSD(T) against ωB97M-V": {"on_each_member's_sign": {"agree": 3, "disagree": 0}, "on_each_pair's_order": {"agree": 3, "disagree": 0}, "mean_difference": 0.0967, "mean_absolute_difference_as_percent_of_the_mean_size": 0.9, "mean_absolute_difference_in_changes_between_members_as_percent_of_their_mean_size": 4.1}}}, {"quantity": "the threshold at 0 K of dissociative attachment, with the electron on what remains, in eV", "methods_and_checks": ["A threshold is the least energy that an electron has to bring for the parts at rest, with no barrier or resonance calculated, and a negative one means that the step gives out energy. Single points in PySCF, in a triple-zeta basis with diffuse functions (quadruple zeta for CCSD(T)), on ωB97X-D3(BJ) structures, with a shared spin–orbit shift and, unless the value is vertical, zero-point energy. A member may never have been made. Each ion has the lowest form that any start reached. Other isomers weren't searched for, and may lie lower. Thresholds of attachment aren't checked against measurements."], "members": [{"member": "e⁻ + Zr(NH2) → Zr⁻ + NH2", "note": "The methods disagree on the spin of Zr(NH2): the quartet is lower in PBE0-D3(BJ) and r²SCAN-D4, by up to 0.06 eV. The relaxed Zr(NH2) is taken as the doublet in every method. In the reference determinant of B2GP-PLYP-D3(BJ), Zr(NH2) is a mixture of spins (⟨S²⟩ is 0.93, against 0.75 for a pure doublet), which makes B2GP-PLYP-D3(BJ) less sure. Its own record has more doubts.", "ωB97M-V": 3.67, "PBE0-D3(BJ)": 3.4, "r²SCAN-D4": 3.28, "B2GP-PLYP-D3(BJ)": 3.73, "CCSD(T)": 3.72}, {"member": "e⁻ + ZrF(NH2) → ZrF⁻ + NH2", "note": "The singlet of ZrF(NH2) lies too close to its triplet to be sure of its spin. In the reference determinant of B2GP-PLYP-D3(BJ), ZrF⁻ is a mixture of spins (⟨S²⟩ is 2.21, against 2.00 for a pure triplet), which makes B2GP-PLYP-D3(BJ) less sure.", "ωB97M-V": 3.41, "PBE0-D3(BJ)": 3.46, "r²SCAN-D4": 3.47, "B2GP-PLYP-D3(BJ)": 3.59, "CCSD(T)": 3.36}, {"member": "e⁻ + ZrF3(NH2) → ZrF3⁻ + NH2", "ωB97M-V": 3.35, "PBE0-D3(BJ)": 3.35, "r²SCAN-D4": 3.37, "B2GP-PLYP-D3(BJ)": 3.34, "CCSD(T)": 3.25}], "agreement": {"margin": 0.05, "all methods": {"on_each_member's_sign": {"agree": 3, "disagree": 0}, "on_each_pair's_order": {"agree": 1, "disagree": 2}}, "PBE0-D3(BJ) against ωB97M-V": {"on_each_member's_sign": {"agree": 3, "disagree": 0}, "on_each_pair's_order": {"agree": 1, "disagree": 1, "too_close_to_tell": 1}, "mean_difference": -0.0733, "mean_absolute_difference_as_percent_of_the_mean_size": 3.1, "mean_absolute_difference_in_changes_between_members_as_percent_of_their_mean_size": 100.0}, "r²SCAN-D4 against ωB97M-V": {"on_each_member's_sign": {"agree": 3, "disagree": 0}, "on_each_pair's_order": {"agree": 1, "disagree": 2}, "mean_difference": -0.103, "mean_absolute_difference_as_percent_of_the_mean_size": 4.5, "mean_absolute_difference_in_changes_between_members_as_percent_of_their_mean_size": 140.6}, "B2GP-PLYP-D3(BJ) against ωB97M-V": {"on_each_member's_sign": {"agree": 3, "disagree": 0}, "on_each_pair's_order": {"agree": 3, "disagree": 0}, "mean_difference": 0.0767, "mean_absolute_difference_as_percent_of_the_mean_size": 2.4, "mean_absolute_difference_in_changes_between_members_as_percent_of_their_mean_size": 59.4}, "CCSD(T) against ωB97M-V": {"on_each_member's_sign": {"agree": 3, "disagree": 0}, "on_each_pair's_order": {"agree": 3, "disagree": 0}, "mean_difference": -0.0333, "mean_absolute_difference_as_percent_of_the_mean_size": 1.9, "mean_absolute_difference_in_changes_between_members_as_percent_of_their_mean_size": 46.9}}}]}